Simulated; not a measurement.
{"formula": "Ni4GeSb", "space_group": "Cmcm", "property": "optical response and colour of a metal", "method": {"name": "r²SCAN", "program": "dft", "known_error": "In our tests on 21 metals, its reflectance near 633 nm missed the measured one by 4 percentage points in the median, but by 19 to 28 in copper, TiN and AuAl₂, and in an earlier test by 38 in VN."}, "notes": ["The spectrum is that of independent particles, without local fields or spin–orbit coupling. The free electrons' damping isn't calculated, but taken as 0.1 eV. The transitions between bands are smeared by 0.1 eV, and their lifetimes, which would smooth peaks and dips, are left out.", "A reflectance is a flat surface's at normal incidence, and the colour is that of its mirror reflection in daylight. They and ε are means over polarisations. The film is free-standing and has that mean ε, and the sunlight is AM1.5G. The sphere is far smaller than the wavelength, and a value for a range is a mean over photon energy.", "The lowest plasmon is taken as the first energy at which ε₁ rises through zero with an ε₂ under 2, or under 5 if that zero is sharp. The strongest peak of energy loss can lie far higher. Over 8 eV ε₁ often grazes zero, so the plasmon can be many eV wide, and another zero could have counted. Its energy hasn't been tested against measurement."], "values": {"unscreened_plasma_energy_of_free_electrons_eV": 3.54, "least_unscreened_plasma_energy_over_polarisations_eV": 2.98, "polarisation_of_plasmon_and_onset": "along a", "lowest_plasmon_eV": 17.48, "interband_onset_eV": null, "reflectance_percent": {"450 nm": 46, "550 nm": 53, "633 nm": 63, "650 nm": 64}, "permittivity_at_633_nm": {"ε1": -8.5, "ε2": 17}, "interband_ε2": {"0.5 eV": 82, "0.75 eV": 66, "1 eV": 43, "1.25 eV": 35, "1.5 eV": 29, "2 eV": 15, "3 eV": 9.4, "5 eV": 10}, "plasmonic_quality_−ε1/ε2_at_633_nm": 0.51, "colour_CIELAB": {"L*": 79, "a*": 4, "b*": 8, "C*": 9}, "sunlight_absorbed_by_an_opaque_piece_percent": 39, "daylight_through_a_10_nm_film_percent": 31, "width_of_hyperbolic_range_eV": 0.0, "absorption_of_a_small_sphere_in_water_um2_per_um3": {"400 to 700 nm": 20, "700 to 1350 nm": 4.3}, "mean_interband_ε2_from_800_to_2500_nm": 48}, "structure": {"cell": {"a": 3.693, "b": 16.599, "c": 5.108}, "sites": [["Ni", "4a", 0, 0, 0], ["Ni", "4c", 0, 0.4226, 0.25], ["Ni", "8f", 0, 0.1581, 0.5108], ["Ge", "4c", 0, 0.2753, 0.25], ["Sb", "4c", 0, 0.5823, 0.25]], "relaxed_in": "r²SCAN", "starting_structure": "a calculated one from the Alexandria database"}, "ground_state": {"method": "r²SCAN", "program": "dft", "energy_above_hull_meV_per_atom": 87, "magnetic_order": "none"}, "notes_on_the_results": {"notes": ["The free electrons' plasma energy is 3.54 eV (3.9 along a, 3.6 along b and 3.0 along c). The plasmon is given for light polarised along a, where the crystal conducts best. That polarisation's ε₁ first rises through zero at 3.11 eV, but with an ε₂ of 9.4 that is too damped to count as a plasmon. The lowest zero that is sharp, or has little loss, is the plasmon at 17.48 eV.", "Up to 8 eV, the mean ε₂ of the transitions between bands has a local peak of 12 at 4.2 eV. For light polarised along a, the ε₂ of the transitions between bands is already over 1 at 0.3 eV, the lowest energy that is looked at, so no onset is given. A clear window, in which it stays under 1 just above the plasmon, is looked for only where the plasmon lies under 5 eV.", "At 633 nm, depending on the polarisation, it reflects 64% along a, 64% along b and 59% along c, a contrast of 5 points.", "The absorption of a small sphere of it in water has no strong, clear peak between 0.5 and 5 eV, but rises to 48 μm² per μm³ by 5 eV. The sphere's plasmon needs ε₁ near −3.5 and a small ε₂.", "From 4.37 eV to 4.94 eV, ε₁ is negative for one polarisation and positive for another, and that is the widest of several such stretches. But to count as hyperbolic it has to be larger in size than ε₂ in both, and no such range is 0.05 eV wide. Within that stretch it comes nearest at 4.69 eV, where ε is −0.88 + 10i along a, 0.99 + 11i along b and 0.95 + 12i along c."]}, "run_times": {"this_property": ["r²SCAN single point with independent-particle optics (12 atoms, 450 k-points, 225-point k-mesh for the optics, 193 bands, k·p interpolation between the k-points): 3.6 min on 4 vCPUs (Intel Xeon)."]}}